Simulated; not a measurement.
{"formula": "BaAlGeH", "space_group": "P3m1", "property": "relaxed structure and formation energy", "method": {"name": "r²SCAN", "program": "dft", "known_error": "On compounds other than oxides and halides in our tests, it missed measured formation enthalpies by 0.06 eV per atom and volumes by 1.6% on average. Its competing phases and elements may have used any of our builds. Put on one zero, their energies agreed within 0.13 meV per atom in nine of ten, but about one magnetic run in fifty ended in another state."}, "notes": ["A learned potential took the relaxation's first steps, and DFT finished it. No distortion of lower symmetry was looked for, except any that an order of spins or orbitals brings, so the crystal may be unstable against one.", "The hull is built from a list of measured and predicted phases of these elements, in the same method. Most of those were relaxed by a learned potential and then loosely by DFT, which in a few left the potential's cell as it was.", "The formation energy leaves out zero-point energy, which matters with so much hydrogen.", "The formation energy is relative to bcc Ba, fcc Al, diamond Ge and H₂ molecules.", "Our list of phases has no other structure of this formula, so none was compared."], "values": {"formation_energy_eV_per_atom": -0.64, "energy_above_hull_meV_per_atom": 0, "cohesive_energy_eV_per_atom": 3.6, "band_gap_eV": 1.02, "gap_is_direct": false, "least_direct_gap_eV": 1.42, "density_g_per_cm3": 4.59, "volume_Å3_per_atom": 21.52, "magnetic_order": "none", "dimensions_of_bonding": 3, "is_polar": true, "nearest_neighbours_Å": {"Al–H": 1.72, "Al–Ge": 2.55, "Ba–H": 2.61}, "neighbours": {"Ba": "3 H at 2.61 Å, 3 Ge at 3.46 Å and 3 Al at 3.49 Å [3 more Ge at 3.82 Å]", "Al": "1 H at 1.72 Å, 3 Ge at 2.55 Å and 3 Ba at 3.49 Å", "Ge": "3 Al at 2.55 Å and 3 Ba at 3.46 Å [3 more Ba at 3.82 Å]", "H": "1 Al at 1.72 Å and 3 Ba at 2.61 Å [HAlBa₃ tetrahedron, angles 106 to 113°]"}, "lowest_mixture_of_other_formulas": [{"formula": "BaAl2Ge2", "space_group": "Pnma", "share_of_atoms": 0.625, "formation_energy_eV_per_atom": -0.495, "structure_is_from": "the Materials Project"}, {"formula": "BaH2", "space_group": "Pnma", "share_of_atoms": 0.375, "formation_energy_eV_per_atom": -0.637, "structure_is_from": "the Materials Project"}], "energy_above_that_mixture_meV_per_atom": -92}, "measured": ["Measured at 300 K: a = 4.345 Å and c = 5.216 Å (Evans et al., Inorganic Chemistry, 2009; COD 4302558). That crystal had deuterium in place of hydrogen. The relaxed volume is 0.9% larger. In the measured cell, the relaxed fractional coordinates put every atom within 0.02 Å of its measured place.", "Measured: volume 21.32 Å³/atom (300 K, diffraction)."], "structure": {"cell": {"a": 4.345, "c": 5.264}, "sites": [["Ba", "1a", 0, 0, 0], ["Al", "1b", "1/3", "2/3", 0.4603], ["Ge", "1c", "2/3", "1/3", 0.5478], ["H", "1b", "1/3", "2/3", 0.1334]], "relaxed_in": "r²SCAN", "before_relaxation": {"source": "a measured one, of the deuterated compound, from the Crystallography Open Database", "space_group": "P3m1", "cell": {"a": 4.345, "c": 5.216}, "sites": [["Ba", "1a", 0, 0, 0], ["Al", "1b", "1/3", "2/3", 0.4605], ["Ge", "1c", "2/3", "1/3", 0.5449], ["H", "1b", "1/3", "2/3", 0.1297]]}}, "notes_on_the_results": {"notes": ["Through its 3 H, Ba shares corners with 6 Ba (Ba–H–Ba 113°). That count leaves out Al and Ge.", "The relaxed crystal is itself among the listed phases, one from the Materials Project, and the Materials Project or the COD lists a sample in its space group.", "No moments survive from a start with parallel spins.", "The band gap is indirect, from a point near k = (0.02, 0.02, 0.5) to a point near k = (0.44, 0, 0.13). The least direct gap lies at a point near k = (0.42, 0, 0.14). Here k is in the reciprocal axes of the conventional cell.", "At its size, the gap in r²SCAN is typically 20 to 40% too narrow, by our tests, and can be under half the real one."]}, "run_times": {"relaxation_and_ground_state": ["r²SCAN single point, 2 runs (4 atoms): 8 s (135 k-points, spin-polarised) and 9 s (525 k-points) on 4 vCPUs (AMD EPYC).", "r²SCAN relaxation (4 atoms, 135 k-points, 5 steps): 8 s on 4 vCPUs (AMD EPYC).", "r²SCAN single point with band energies, 3 runs (4 atoms, 135 k-points): from 7 s (bands at 40 k-points) to 9 s (bands at 106 k-points) on 4 vCPUs (AMD EPYC), summing to 23 s.", "Together these used 3.2 vCPU-minutes."]}}